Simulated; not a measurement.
{"what": "The least recoil energy that knocks HfF off a surface, as in sputtering and in the ion step of plasma atomic layer etching", "surface": "a rearranged form of amorphous HfO₂ with F, then modified (added HF: 1 in the cell, or 0.8 per nm²)", "kick": "It's given to the group HfF, led by its Hf, along the outward normal. All its atoms get the same velocity, whereas a real collision usually hits one. Of a recoil of the Hf alone, only 90% would be the motion of the group as a whole, so its threshold could be quite different.", "series": "Other records change the material, its ending, the modifier, its coverage, the kicked atoms or the angle.", "method": "Born–Oppenheimer molecular dynamics in plane-wave PAW DFT, with r²SCAN in VASP, a cutoff of 400 eV and no dipole correction. It has Γ alone, Gaussian smearing of 0.08 eV, whose free energy it follows, and the PAW files F, H, Hf_pv and O.", "search": "The kicked atoms are given one common velocity, and the rest start still, at 0 K. Velocity Verlet moves them on VASP's forces, with no thermostat and a time step that keeps each move under about 0.1 Å. As bonds stretch, the electrons are solved again from spin-polarised starts, and a lower state is taken. A trial near the threshold then goes back to about where that state became the lower. The energy that it still gains is added to the outward motion of the kicked atoms and their ligands. A trial ends once the leading atom has turned back, or has come clear, with whatever it carries, by 2.5 Å more than the covalent radii's sum and at least 4 Å, or by 0.8 Å less once it's over the whole slab and pulled by under 0.2 eV/Å. One that does neither in 1.6 ps or 700 steps, or that nears the slab's next image, counts as not leaving. One that is clear counts as leaving if it has energy to spare. That is its kinetic energy along the normal, less the binding that remains and the numerical drift of the total energy, of which a hot molecule, or one with atoms that weren't kicked, is charged only its rise's share. The binding comes from the slab and the fragment calculated apart, each neutral and as it stands. Kicks are tried until one that takes it off and one that doesn't lie within 6%. That assumes that a stronger kick never does less, which can fail where the atom runs into others or can take them with it. Where that seemed likely, a weaker kick was tried too.", "limits": "This is one site and one direction, and counts only the first flight. What leaves is taken to be neutral, and the electrons stay in their lowest state that was found. Their total spin is free to change, which a real flight may be too quick for, and would then cost more. There are no vibrations, which would spread the threshold, and no spin–orbit coupling, which would lower it for a heavy open-shell atom. It isn't the ion energy at which sputtering begins, since an ion passes on only part of its energy, and that has to be turned outwards.", "check_against_measurements": "Three thresholds in r²SCAN were checked against electron-beam damage. A threshold's largest part is the energy to free an atom, which was checked by 24 elements' cohesive energies, without zero-point or spin–orbit terms. In r²SCAN those are a mean of 0.36 eV (6%) off, and the differences between elements 0.51 eV (25%), of which 94% have the right sign. The three thresholds meet the marks that were set beforehand, and those differences miss theirs, of 20%. Neither check has a surface of this sort, so it's unchecked.", "slab": "Hf₂₈F₉H₇O₅₅, over 119 Å². The slab was cut from a glass that the learned potential PET-MAD-S 1.6 quenched from the melt, and that r²SCAN+rVV10 relaxed to zero stress. Its lower part is held, and carries three split water molecules. That potential placed the water, and annealed the slab, and r²SCAN+rVV10 then chose among several forms. The top's F atoms took the places of the hydroxyls from four split water molecules. This is one patch of 1.2 nm² of one glass, whose sites differ from each other and from other patches'. All that, and any count in its name, describes the surface as it was first made. A further search with nothing added, on learned potentials and then in DFT, found a rearranged form, which is the start here. Its energy against the first, in eV a cell, is -0.29 in r²SCAN+rVV10, -0.28 in RPBE and -0.23 in rev-vdW-DF2. Back bonds broken: 5 Hf–F and 4 Hf–O. New ones: 3 Hf–O and 4 Hf–F. A real surface needn't have this form. The modified layer is the lowest, in r²SCAN+rVV10 in our DFT code, of those that learned potentials proposed after 4,489 trial structures. A plasma leaves a layer that is less ordered, and often thicker. Its lattice is r²SCAN+rVV10's, from our DFT code. Its free atoms were relaxed in r²SCAN in VASP, to a largest force of 0.03 eV/Å.", "threshold_in_r²SCAN": {"eV": 15.9, "between_eV": [15.62, 16.17], "found": "as the middle of those two kicks, to within 1.7%", "the_Hf_leaves_just_above_it_as": "HfF₄"}, "doubts": ["Some of these results are doubtful; see the notes after them."], "the_kicked_atoms": {"about": "In r²SCAN, before the kick. Bonds are judged by distance, up to 1.25 times the covalent radii's sum, but none is counted between a compound's cations, and only one for an H on a non-metal. Bader's charges scatter by about 0.1 e between like atoms.", "kicked_mass_Da": 197.5, "depth_of_the_Hf_under_the_highest_atom_Å": 1.82, "bonds_to_the_rest_Å": {"Hf–O": [2.1, 2.22, 2.9], "Hf–F": [2.07, 2.12, 2.15, 2.22]}, "bonds_within_the_group_Å": {"Hf–F": [1.89]}, "Bader_charges_e": {"the_kicked_Hf": 2.75, "the_whole_group": 2.09, "mean_of_the_atoms_that_hold_it": {"F": -0.73, "O": -1.3}}, "the_slab's_gap_on_these_k_points_eV": 4.28}, "frozen_removal_energy": {"about": "The energy to take the kicked atoms far away with every atom frozen, theirs and the slab's, as single points on the r²SCAN structure. The slab and the free atoms are each neutral, and each the lowest that a few starting spins led to. The other methods start from r²SCAN's electronic states, and only rVV10 has long-range dispersion. Nothing relaxes, so it's more than a desorption energy.", "eV": {"r²SCAN": 20.8}, "spread_eV": 0.0, "spread_%_of_r²SCAN's": 0.0, "moments_in_r²SCAN_μB": {"free HfF": 1, "the slab that is left": 3.0}}, "trials_in_r²SCAN": [{"kick_eV": 12.06, "outcome": "the Hf turned back", "after_fs": 619, "steps_calculated": 413, "highest_rise_of_the_group's_centre_Å": 4.74, "drift_of_the_total_energy_%_of_the_kick": 10.0}, {"kick_eV": 14.59, "outcome": "HfF₅ comes clear, but would fall back", "after_fs": 365, "steps_calculated": 246, "highest_rise_of_the_group's_centre_Å": 5.8, "binding_that_remains_eV": 4.19, "spare_eV": -2.98, "drift_of_the_total_energy_%_of_the_kick": 5.3}, {"kick_eV": 15.62, "outcome": "HfF₅ comes clear, but would fall back", "after_fs": 367, "steps_calculated": 245, "highest_rise_of_the_group's_centre_Å": 6.25, "binding_that_remains_eV": 4.15, "spare_eV": -2.56, "drift_of_the_total_energy_%_of_the_kick": 5.8}, {"kick_eV": 16.17, "outcome": "HfF₄ leaves", "after_fs": 275, "steps_calculated": 197, "highest_rise_of_the_group's_centre_Å": 5.52, "kinetic_energy_along_the_normal_eV": 2.86, "binding_that_remains_eV": 0.02, "spare_eV": 2.63, "drift_of_the_total_energy_%_of_the_kick": 4.4}, {"kick_eV": 16.73, "outcome": "HfF₄ leaves", "after_fs": 160, "steps_calculated": 107, "highest_rise_of_the_group's_centre_Å": 3.81, "kinetic_energy_along_the_normal_eV": 4.36, "binding_that_remains_eV": 0.13, "spare_eV": 4.03, "drift_of_the_total_energy_%_of_the_kick": 2.9}, {"kick_eV": 17.65, "outcome": "HfF₄ leaves", "after_fs": 144, "steps_calculated": 96, "highest_rise_of_the_group's_centre_Å": 3.68, "kinetic_energy_along_the_normal_eV": 5.62, "binding_that_remains_eV": 0.04, "spare_eV": 5.41, "drift_of_the_total_energy_%_of_the_kick": 2.3}, {"kick_eV": 29.41, "outcome": "HfF₄ leaves", "after_fs": 85, "steps_calculated": 57, "highest_rise_of_the_group's_centre_Å": 3.48, "kinetic_energy_along_the_normal_eV": 15.99, "binding_that_remains_eV": 0.17, "spare_eV": 15.6, "drift_of_the_total_energy_%_of_the_kick": 1.1}], "the_slowest_flight_that_left": {"about": "In r²SCAN, after the kick of 16.17 eV. The rise, the kinetic energy and the pull are along the normal, for the centre of mass of the kicked atoms with any ligands that hung on them, less any that have broken away. Their moment is that within the PAW spheres, which hold only part of it.", "columns": ["fs", "rise_Å", "kinetic_energy_eV", "the_cell's_potential_energy_eV", "pull_back_eV_per_Å", "moment_μB"], "rows": [[13.3, 0.52, 14.69, 1.38, 5.0, 0.0], [26.8, 1.01, 11.7, 3.54, 7.0, 0.0], [43.3, 1.51, 7.99, 5.68, 7.18, 0.0], [62.8, 2.0, 5.2, 7.51, 4.09, 0.0], [88.3, 2.51, 3.13, 7.76, 3.54, 0.0], [119.8, 3.01, 2.35, 9.17, -0.68, 0.0], [151.3, 3.51, 2.8, 9.74, -0.38, 0.0], [180.64, 4.01, 3.23, 9.86, -0.89, 0.0], [209.38, 4.52, 3.02, 9.31, 1.45, 0.0], [238.9, 5.01, 2.69, 9.63, 0.91, 0.0], [275.44, 5.52, 1.53, 10.43, -0.09, 0.0]], "hardest_pull_eV_per_Å": 7.41, "at_a_rise_of_Å": 1.34, "as_HfF₄_comes_clear": {"angle_from_the_normal_deg": 19, "kinetic_energy_of_its_sideways_motion_eV": 0.33, "kinetic_energy_of_its_rotation_and_vibration_eV": 1.0, "kinetic_energy_of_the_slab_eV": 2.24, "largest_move_of_an_atom_of_the_slab_Å": 3.26}}, "tests_of_the_method": {"The frozen removal energy in r²SCAN on a shifted 2×2 mesh": {"eV": 20.79, "difference_eV": -0.01, "difference_%": 0.0}}, "structure": {"about": "In Å, with atoms counted from 0.", "cell": [[11.045, 0.0, 0.0], [-0.301, 10.819, 0.0], [0.0, 0.0, 26.7]], "symbols": ["O", "O", "O", "Hf", "Hf", "O", "O", "O", "Hf", "O", "Hf", "Hf", "O", "O", "O", "O", "O", "Hf", "O", "Hf", "Hf", "O", "O", "O", "O", "O", "O", "Hf", "O", "O", "Hf", "O", "Hf", "Hf", "O", "Hf", "O", "O", "O", "Hf", "O", "H", "H", "O", "H", "H", "O", "H", "H", "O", "Hf", "O", "O", "O", "O", "O", "Hf", "Hf", "O", "O", "Hf", "O", "O", "Hf", "O", "O", "O", "O", "Hf", "O", "Hf", "O", "Hf", "O", "O", "O", "O", "Hf", "Hf", "Hf", "Hf", "O", "O", "O", "Hf", "O", "O", "Hf", "O", "F", "F", "F", "F", "F", "F", "F", "F", "F", "H"], "positions": [[4.261, 1.958, 4.916], [9.528, 8.735, 4.066], [10.165, 4.413, 4.75], [1.026, 4.792, 4.981], [-0.088, 9.996, 4.558], [4.146, 7.474, 2.655], [6.901, 8.256, 4.61], [1.971, 3.436, 3.627], [3.057, 7.979, 4.209], [5.046, 4.194, 6.951], [2.333, 1.742, 4.914], [5.618, 2.347, 6.356], [9.872, 0.572, 5.287], [7.57, 2.533, 5.751], [1.544, 9.102, 3.87], [0.983, 5.385, 6.872], [2.018, 6.307, 4.3], [8.725, 8.243, 5.782], [9.403, 6.454, 6.39], [8.717, 4.309, 6.109], [5.617, 9.168, 6.042], [10.53, 9.066, 6.431], [4.279, 2.08, 8.061], [5.564, 0.263, 6.567], [1.72, 0.124, 5.932], [3.958, 7.954, 6.117], [6.887, 7.56, 6.973], [8.797, 1.012, 6.78], [7.66, 9.826, 6.836], [9.74, 2.813, 7.216], [-0.152, 6.857, 7.828], [7.726, 4.499, 7.956], [0.732, 10.249, 7.7], [0.517, 3.438, 7.92], [1.548, 3.061, 6.13], [6.206, 5.764, 7.69], [1.466, 8.172, 7.661], [6.846, 1.814, 8.203], [5.192, 9.052, 8.168], [3.387, 7.977, 8.179], [6.962, 5.309, 5.578], [6.879, 6.044, 4.958], [6.892, 8.544, 3.691], [1.034, 0.885, 3.479], [0.503, 1.544, 3.021], [2.618, 3.776, 3.006], [4.565, 9.685, 4.312], [4.377, 10.627, 4.22], [3.936, 6.808, 2.0], [4.202, 6.121, 8.353], [4.12, 3.982, 8.889], [9.339, 8.112, 8.732], [10.037, 0.154, 8.229], [10.322, 5.047, 8.618], [5.934, 4.495, 9.711], [2.813, 10.215, 8.582], [5.157, 0.306, 8.606], [7.335, 8.738, 8.74], [1.01, 1.483, 8.347], [3.943, 2.923, 10.865], [7.531, 3.066, 9.541], [-0.006, 3.152, 10.202], [0.293, 6.949, 9.961], [4.264, 4.975, 12.886], [6.725, 6.906, 9.4], [0.485, 9.859, 9.846], [4.523, 0.189, 10.545], [6.662, 10.527, 9.443], [10.835, 1.038, 10.002], [8.389, 4.355, 10.862], [10.218, 5.174, 10.592], [8.9, 1.673, 10.142], [2.348, 10.276, 10.719], [2.148, 3.97, 9.115], [6.599, 1.952, 10.994], [7.865, 8.94, 10.776], [2.895, 8.064, 10.156], [9.88, 8.537, 10.704], [7.071, 5.926, 11.055], [7.911, 0.172, 11.108], [4.932, 1.588, 11.971], [1.652, 1.284, 11.035], [9.615, 10.538, 11.389], [0.757, 5.085, 11.765], [1.899, 3.436, 11.089], [8.953, 6.696, 11.255], [3.184, 5.345, 11.119], [1.876, 6.91, 11.448], [5.48, 6.697, 12.182], [2.156, 8.958, 12.248], [4.841, 2.921, 13.493], [3.491, 0.41, 12.741], [6.535, 0.125, 12.653], [0.036, 7.882, 12.254], [2.577, 3.701, 13.059], [2.866, 6.578, 13.231], [4.56, 5.383, 14.705], [6.227, 4.52, 12.393], [5.083, 7.569, 12.065]], "held_atoms": [0, 1, 2, 3, 4, 5, 6, 7, 8, 9, 10, 11, 12, 13, 14, 15, 16, 17, 18, 19, 20, 21, 22, 23, 24, 25, 26, 27, 28, 29, 30, 31, 32, 33, 34, 35, 36, 37, 38, 39, 40, 41, 42, 43, 44, 45, 46, 47, 48], "kicked_atoms": [63, 96], "direction_of_the_kick": [0, 0, 1], "moves_of_over_0.2_Å_by_the_end_of_the_trial_at_16.17_eV": {"Hf 63": [0.79, -0.64, 5.53], "O 64": [-0.17, 0.06, -0.11], "Hf 72": [-0.06, 0.0, -0.21], "Hf 78": [0.14, 0.31, -0.04], "O 83": [-0.13, 0.02, 0.22], "Hf 84": [0.01, 0.25, -0.01], "O 85": [0.25, 0.05, 0.12], "O 86": [-0.28, 0.12, 0.12], "O 88": [0.64, -1.29, 0.09], "F 89": [0.04, 0.28, -0.03], "F 90": [-0.25, -0.44, 4.73], "F 91": [1.57, 1.27, 1.08], "F 94": [1.87, 1.43, 3.83], "F 95": [3.36, -0.73, 4.95], "F 96": [-0.39, -0.66, 5.36], "F 97": [-2.12, -0.52, 1.49], "H 98": [-0.44, -2.97, 1.28]}}, "notes_on_the_results": {"doubts": ["At 15.62 eV, HfF₅ came clear with no moment, though it has an odd number of electrons when neutral. So it's probably an ion there, and the binding that remains, 4.15 eV (27% of the kick), includes the cost of making it neutral. As an ion, it may leave after a weaker kick.", "The single points in r²SCAN+rVV10, PBEsol, RPBE and HSE06 gave no result."]}, "run_times": ["r²SCAN relaxation in VASP (99 atoms): 730 s on 16 vCPUs (AMD EPYC).", "single point in VASP (r²SCAN), 10 runs (93 to 99 atoms): 147 to 5,228 s each on 16 vCPUs (AMD EPYC, Intel Xeon).", "single points of a free atom or molecule in VASP, in several spin states (r²SCAN), 7 runs (2 to 6 atoms): 142 to 640 s each on 16 vCPUs (AMD EPYC, Intel Xeon).", "a leg of a r²SCAN trajectory in VASP, 26 runs (99 atoms): 308 to 5,199 s each on 16 vCPUs (AMD EPYC, Intel Xeon).", "single points in VASP (r²SCAN, r²SCAN+rVV10, PBEsol, RPBE) (99 atoms): 459 s on 16 vCPUs (AMD EPYC).", "single points in VASP, with no result, 2 runs: 2,491 to 2,876 s each on 16 vCPUs (AMD EPYC).", "single points of a free atom or molecule in VASP, in several spin states (r²SCAN, r²SCAN+rVV10, PBEsol, RPBE) (2 atoms): 173 s on 16 vCPUs (AMD EPYC).", "r²SCAN single point in VASP, with Bader's charges by critic2 (99 atoms): 288 s on 16 vCPUs (AMD EPYC).", "single points in VASP (r²SCAN, HSE06) (99 atoms): 783 s on 16 vCPUs (AMD EPYC).", "single points of a free atom or molecule in VASP, in several spin states (r²SCAN, HSE06) (2 atoms): 176 s on 16 vCPUs (AMD EPYC)."]}